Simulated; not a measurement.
{"formula": "Cs2HgSe2", "space_group": "Pbam", "property": "relaxed structure and ground state", "method": {"name": "r²SCAN+rVV10", "program": "dft", "spin_orbit_shift_from": {"band gap": "r²SCAN+rVV10+SOC", "formation energy": "r²SCAN+rVV10+SOC"}, "in_general": "The crystal is relaxed with density functional theory in a plane-wave PAW code, using r²SCAN+rVV10, with spin. That is r²SCAN, a meta-GGA functional, with the nonlocal rVV10 term for dispersion forces. DFT starts from a learned potential's guess (PET-MAD or PET-OMat) where that lies near the starting structure, and from the starting structure too where the guess goes far. A few collinear magnetic orders are tried wherever a moment survives, and the relaxation keeps the starting symmetry unless such an order lowers it. All this is at 0 K, for perfectly ordered crystals, without zero-point energy, spin–orbit coupling or a Hubbard U."}, "structure": {"cell": {"a": 8.221, "b": 10.265, "c": 4.734}, "sites": [["Cs", "4g", 0.1057, 0.3314, 0], ["Hg", "2b", 0, 0, 0.5], ["Se", "4h", 0.2282, 0.5933, 0.5]], "relaxed_in": "r²SCAN+rVV10", "starting_structure": "a measured one from the Crystallography Open Database", "before_relaxation": {"space_group": "Pbam", "cell": {"a": 8.185, "b": 10.33, "c": 4.711}, "sites": [["Cs", "4g", 0.1078, 0.3331, 0], ["Hg", "2b", 0, 0, 0.5], ["Se", "4h", 0.2302, 0.5944, 0.5]]}}, "values": {"volume_Å3_per_atom": 39.95, "density_g_per_cm3": 5.19, "formation_energy_eV_per_atom": -1.046, "cohesive_energy_eV_per_atom": 2.59, "band_gap_eV": 2.26, "least_direct_gap_eV": 2.29, "formation_energy_with_spin_orbit_eV_per_atom": -1.056, "band_gap_with_spin_orbit_eV": 2.18, "magnetic_order": "none"}, "measured": ["Measured at 100 K: a = 8.185 Å, b = 10.330 Å and c = 4.711 Å (Donsbach and Dehnen, Inorganic Chemistry Frontiers, 2016; COD 4349600). The relaxed volume is 0.3% larger. In the measured cell, the relaxed fractional coordinates put every atom within 0.03 Å of its measured place."], "notes_on_the_results": {"notes": ["Relaxed Cs₂HgSe₂: space group Pbam, 10 atoms in the primitive cell, 39.95 Å³ per atom, 5.19 g/cm³", "Neighbours: Cs has 6 Se (2 at 3.67, 2 at 3.71 and 2 at 3.72 Å) [distorted CsSe₆ trigonal prism]. Hg has 2 Se at 2.43 Å (180° apart). Se has 1 Hg at 2.43 Å and 6 Cs (2 at 3.67, 2 at 3.71 and 2 at 3.72 Å). The shortest Cs–Cs distance is 3.87 Å.", "Formation energy: −1.046 eV per atom, from bcc Cs (space group Im-3m), solid Hg (space group R-3m) and trigonal Se (space group P3_121).", "Magnetism: no moments survive from a start with parallel spins.", "Band gap (r²SCAN+rVV10): 2.26 eV, indirect, from a point near k = (0.35, 0, 0) to Γ. At their nearest, the two edges' k-points lie 0.26 Å⁻¹ apart. The least direct gap is 2.29 eV, at Γ. Here k is in the reciprocal axes of the conventional cell.", "Band gap in r²SCAN+rVV10, with spin–orbit coupling: 2.18 eV, against 2.26 eV without it. With it the least direct gap is 2.26 eV.", "In r²SCAN+rVV10 the coupling lowers the formation energy by 0.010 eV per atom, to −1.056."]}, "run_times": {"this_calculation": ["r²SCAN+rVV10 single point, 2 runs (10 atoms): 7 s (16 k-points) and 16 s (45 k-points, spin-polarised) on 4 vCPUs (AMD EPYC).", "r²SCAN+rVV10 relaxation, 2 runs (10 atoms): 8 s (96 k-points, 2 steps) and 12 s (45 k-points, 6 steps) on 16 vCPUs (AMD EPYC).", "r²SCAN+rVV10 single point with band energies (10 atoms, 45 k-points, bands at 54 k-points): 9 s on 16 vCPUs (AMD EPYC).", "r²SCAN+rVV10 single point with band energies, 2 runs (10 atoms, 45 k-points): 14 s (bands at 7 k-points) and 16 s (bands at 11 k-points) on 4 vCPUs (AMD EPYC).", "r²SCAN+rVV10+SOC single point with band energies (10 atoms, 16 k-points, bands at 14 k-points): 13 s on 16 vCPUs (AMD EPYC).", "Together these used 15 vCPU-minutes."]}}